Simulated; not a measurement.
{"formula": "La2FePt3Ge4", "space_group": "P-4m2", "property": "Bader charges", "method": {"name": "r²SCAN, with Bader's analysis of the density", "program": "our DFT code", "known_error": "In our tests on over 100 crystals, our DFT code's and VASP's mean charges of an element differed by 0.01 e in the median, and by about 0.3 e at most, in perchlorates, where our DFT code's match a calculation with all the electrons."}, "notes": ["Sites are numbered by element in the order of the structure's list, and are given only where an element's atoms differ by 0.05 e or more.", "A Bader charge is not an oxidation state: in a salt it's usually smaller, and in an alloy it also counts how the atoms share the space.", "Our own script averages the atoms' charges, and gives any maximum of the density on a bond between two like atoms of a non-metal or metalloid to those atoms.", "Electrons between the atoms, as in an electride, count as an atom's unless the density has a maximum there.", "The values leave out spin–orbit coupling.", "The remaining notes are on the crystal's structure and ground state.", "r²SCAN puts the magnetic metals Cr, Fe and Co too low in energy beside many of their compounds, so one that has been made can seem unstable, most of all where that element is among its competing phases.", "r²SCAN can give a metal moments that are too large, or that the real one lacks, and can choose the wrong order."], "structure": {"cell": {"a": 4.346, "c": 10.192}, "sites": [["La", "2g", 0, 0.5, 0.2519], ["Fe", "1a", 0, 0, 0], ["Pt", "1b", 0.5, 0.5, 0], ["Pt", "2g", 0, 0.5, 0.6241], ["Ge", "1c", 0.5, 0.5, 0.5], ["Ge", "1d", 0, 0, 0.5], ["Ge", "2g", 0, 0.5, 0.8724]], "relaxed_in": "r²SCAN", "starting_structure": "a calculated one from the Alexandria database"}, "values": {"mean_charges_e": {"La": 1.64, "Fe": 0.29, "Pt": -1.25, "Ge": 0.05}, "charges_of_unlike_sites_e": {"Pt1": -1.16, "Pt2": -1.29, "Ge1": 0.31, "Ge2": 0.31, "Ge3": -0.21}, "mean_basin_volumes_Å3": {"La": 21.1, "Fe": 14.3, "Pt": 23.3, "Ge": 16.6}}, "ground_state": {"method": "r²SCAN", "program": "our DFT code", "energy_above_hull_meV_per_atom": 28, "magnetic_order": "antiferromagnetic"}, "run_times": {"this_property": ["Our DFT code, r²SCAN single point with Bader charges (20 atoms, 256 k-points, spin-polarised): 2.2 min on 16 vCPUs (AMD EPYC)."]}}